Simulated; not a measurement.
{"formula": "CaCuAs", "space_group": "P6_3/mmc", "property": "point defect", "of": {"defect": "Li on Ca's site"}, "method": {"name": "r²SCAN supercell at one k-point, searched from several starting structures in PBEsol, corrected for its size, and set against HSE06's band edges", "program": "VASP 6.6.1, with our DFT code for the band edges and the permittivity, and pydefect 0.10.1 for the correction", "known_error": "Twenty-four acceptors' levels were 0.26 eV from measured ones on average, and mostly too deep; formation energies were 0.5 eV off for Schottky and Frenkel pairs, nearly all in halides, and a like calculation of neutral oxygen vacancies was 0.8 eV off."}, "notes": ["Charges from +1 to −1 were calculated, in a supercell of 48 atoms whose images lie 10.7 Å apart. There, at one mean-value k-point, away from Γ, VASP relaxed eight defect structures with PBEsol, and then, with r²SCAN, the best at each charge that the defect held. A relaxation stops, often at its first step in the second functional, once it is predicted to gain under 4 meV more in the first or 8 meV in the second, and that gain is counted. One that runs out of steps may have up to 50 meV left. The size correction (after Kumagai and Oba) uses a static permittivity of 20 to 22 by axis."], "caution": "Some of these results are doubtful; see the notes after them.", "values": {"host_band_gap_eV": 0.52, "stable_charges": [0, -1], "transition_levels": [{"charges": "0/-1", "above_valence_band_eV": 0.01, "below_conduction_band_eV": 0.51, "kind": "shallow acceptor"}], "formation_energy_with_fermi_level_at_valence_band_top_eV": {"0": -0.13, "-1": -0.12}, "formation_energy_with_fermi_level_in_mid_gap_eV": -0.38, "growth_for_these_energies": {"favours_the_defect": "most", "chemical_potentials_from_elements_at_0_K_eV": {"Li": -1.11, "Ca": -2.65}, "in_equilibrium_with": ["solid LiCuAs from OQMD"]}}, "structure": {"cell": {"a": 4.158, "c": 7.945}, "sites": [["Ca", "2a", 0, 0, 0], ["Cu", "2c", "1/3", "2/3", 0.25], ["As", "2d", "1/3", "2/3", 0.75]], "relaxed_in": "r²SCAN", "starting_structure": "a calculated one from the Materials Project"}, "ground_state": {"method": "r²SCAN", "program": "our DFT code", "energy_above_hull_meV_per_atom": 0, "magnetic_order": "none"}, "notes_on_the_results": {"notes": ["Its formation energy is below zero at every Fermi level, so either the crystal takes up this defect in bulk, or a competing phase that would limit it isn't listed.", "Aligned by the mean electrostatic potential, HSE06's valence-band top lies 0.27 eV below r²SCAN's, and its conduction-band bottom 0.12 eV above r²SCAN's, whose gap is 0.13 eV with the supercell's settings. Unless it is said below, a deep level stays put while those edges move, so its depth changes by that edge's shift.", "The level (0/−1) is shallow: no deeper state of its hole was found by a search that began in PBEsol, and a hydrogen-like model with a calculated band mass of 0.2 free-electron masses binds it by under 0.01 eV.", "At a charge of −1, it has 6 Cu at 3.05 to 3.09 Å, 6 As at 3.11 to 3.15 Å and 8 Ca at 3.94 to 4.16 Å, where Ca had 6 Cu at 3.12 Å, 6 As at 3.12 Å and 8 Ca at 3.97 to 4.16 Å.", "With so narrow a gap in r²SCAN the bands are far from parabolic, so the band mass is rough, and so is a shallow level's depth. Only the nearest neighbours are listed, so longer bonds may be left out.", "The remaining notes are on the crystal's structure and ground state.", "In r²SCAN, a gap as narrow as this crystal's is often half the real one, or less."]}, "run_times": {"this_property": ["Our DFT code, r²SCAN single point (6 atoms, 108 k-points): 4 s on 4 vCPUs (AMD EPYC).", "Our DFT code, HSE06 single point with band energies (6 atoms, 196 k-points, bands at 2 k-points): 40 s on 16 vCPUs (AMD EPYC).", "Our DFT code, r²SCAN single point with band energies (6 atoms, 196 k-points, bands at 4 k-points): 6 s on 4 vCPUs (AMD EPYC).", "Our DFT code, r²SCAN DFPT Γ-point phonons, permittivity and Born charges with their ground state (6 atoms, 256 k-points, further k-points of its own for the field's response): 41 s on 16 vCPUs (AMD EPYC).", "pydefect, finite-size charge corrections, 7 runs: 2 to 3 s each on 4 vCPUs, summing to 20 s.", "Its runs, timed or not, include those on the perfect crystal, and any on an element, but not those behind its hull of competing phases."]}}